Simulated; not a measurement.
{"series": "O between two crystals of Mo(110)", "what_changes": "its amount", "about": "These values are gathered from the members' own records, and the series may have further members that aren't given here. A pair of members is compared in the methods that have both. The methods disagree on it if two put it in opposite orders, each by more than any stated margin, and it's otherwise too close to tell if one is within that margin. Signs are counted likewise. A percentage is null where the mean size is within the margin. Agreement between methods doesn't show that they're right.", "quantities": [{"quantity": "the specific resistance at 300 K, in fΩ m²", "methods_and_checks": ["Landauer transmission at zero bias between perfect leads, by plane-wave DFT, with every method on one structure. The value is 1/G − (1/G₁ + 1/G₂)/2, where G₁ and G₂ are the ballistic conductances of the two leads alone. A join with foreign atoms is in the lowest form that was found with the conductors' faces free to rearrange, and not as a process would leave it. Leads of one conductor are aligned or twinned, so their clean join has no ordinary grain boundary and little or no resistance, whereas two conductors' has its own. Its values can differ twofold between nearly tied forms, or between repeats. This method missed its lab check. On sharp joins of 27 pairs of elemental metals, the main method differed from the resistances measured in cold, mostly sputtered multilayers by a factor of 1.8 on average, with 16 too high, and several off by over threefold. A magnet counted by a quarter of the sum of its two spins' resistances. Without the 4 pairs that mix most in those samples the mean factor was 1.6. Where two pairs' measurements differ by over 75%, it ordered them rightly 83% of the time. Through a layer of h-BN it was many orders of magnitude under the one measurement, whose transferred sheet may not have been in clean contact. We found no usable measurement for a conducting liner, a residue or a compound's join."], "members": [{"member": "about 3 O atoms per nm²", "note": "It has 3.6 per nm². From the bottom up, the repeat's layers of atoms around the O are 8 Mo / 8 Mo / 1 O / 7 Mo / 1 O / 8 Mo / 8 Mo, with 2.2, 1.3, 0.9, 0.9, 1.3 and 2.2 Å between their mean heights. The plane there that the fewest bonds between the leads' atoms cross has 94% as many as in the lower crystal, counting a bond as fading from 2.81 to 3.14 Å. Other forms, in r²SCAN: 0.33 (0.03 J/m² higher).", "r²SCAN": 0.379, "PBEsol": 0.357, "LAK": 0.405}, {"member": "about 7.5 O atoms per nm²", "note": "It has 7.1 per nm². The given form has 2 fewer of the conductor's atoms than two perfect faces. That takes diffusion, so a real interface needn't reach it. From the bottom up, the repeat's layers of atoms around the O are 8 Mo / 8 Mo / 2 O / 6 Mo / 2 O / 8 Mo / 8 Mo, with 2.2, 1.3, 1.0, 1.0, 1.3 and 2.2 Å between their mean heights. The plane there that the fewest bonds between the leads' atoms cross has 84% as many as in the lower crystal, counting a bond as fading from 2.81 to 3.14 Å. Other forms, in r²SCAN: 0.955 (0.10 J/m² higher) and 0.858 (0.11 J/m² higher).", "r²SCAN": 0.583, "PBEsol": 0.555, "LAK": 0.62}, {"member": "about 11 O atoms per nm²", "note": "It has 10.7 per nm². From the bottom up, the repeat's layers of atoms around the O are 8 Mo / 8 Mo / 6 O / 8 Mo / 8 Mo, with 2.2, 1.2, 2.0 and 2.2 Å between their mean heights. One plane there is crossed by no bond of under 3.14 Å between the leads' atoms. Other forms, in r²SCAN: 1.92 (0.04 J/m² higher) and 2.25 (0.06 J/m² higher).", "r²SCAN": 2.65, "PBEsol": 2.36, "LAK": 2.94}, {"member": "about 15 O atoms per nm²", "note": "It has 14.2 per nm². From the bottom up, the repeat's layers of atoms around the O are 8 Mo / 8 Mo / 8 O / 8 Mo, with 2.2, 1.3 and 2.1 Å between their mean heights. One plane there is crossed by no bond of under 3.14 Å between the leads' atoms.", "r²SCAN": 4.02, "PBEsol": 3.44, "LAK": 4.55}, {"member": "about 21 O atoms per nm²", "note": "It has 21.4 per nm². From the bottom up, the repeat's layers of atoms around the O are 8 Mo / 8 Mo / 5 O / 4 Mo / 7 O / 8 Mo / 8 Mo, with 2.3, 1.3, 1.0, 1.4, 1.3 and 2.2 Å between their mean heights. The plane there that the fewest bonds between the leads' atoms cross has 15% as many as in the lower crystal, counting a bond as fading from 2.81 to 3.14 Å. Other forms, in r²SCAN: 3.19 (0.03 J/m² higher) and 3.82 (0.14 J/m² higher).", "r²SCAN": 3.35, "PBEsol": 3.05, "LAK": 3.59}, {"member": "about 28 O atoms per nm²", "note": "It has 28.5 per nm². From the bottom up, the repeat's layers of atoms around the O are 8 Mo / 8 Mo / 8 O / 2 Mo / 8 O / 8 Mo / 8 Mo, with 2.2, 1.3, 1.4, 1.4, 1.3 and 2.2 Å between their mean heights. The plane there that the fewest bonds between the leads' atoms cross has 12% as many as in the lower crystal, counting a bond as fading from 2.81 to 3.14 Å. r²SCAN's resistance is with spin, and with moments of up to 1.5 μB at or near the join. Without spin the same structure has 6.31 fΩ m² (54% less). PBEsol and LDA lost those moments, which may be an artefact of r²SCAN, so the value without spin is the one to compare across methods. In PBEsol and LDA: some or all of the moments that the run started with faded. The largest moment between the leads is 1.5 μB in r²SCAN, 0.0 μB in PBEsol and 0.0 μB in LDA. Other forms, in r²SCAN: 17.5 (0.00 J/m² higher) and 10.5 (0.08 J/m² higher).", "r²SCAN": 13.6, "PBEsol": 5.77, "LDA": 5.7}, {"member": "about 36 O atoms per nm²", "note": "It has 35.6 per nm². From the bottom up, the repeat's layers of atoms around the O are 8 Mo / 8 Mo / 6 O / 3 Mo / 6 O / 2 Mo / 8 O / 8 Mo / 8 Mo, with 2.2, 1.2, 1.2, 1.1, 1.0, 1.6, 1.3 and 2.2 Å between their mean heights. The plane there that the fewest bonds between the leads' atoms cross has 1% as many as in the lower crystal, counting a bond as fading from 2.81 to 3.14 Å. r²SCAN's resistance is with spin, and with moments of up to 1.7 μB at or near the join. Without spin the same structure has 6.14 fΩ m² (63% less). PBEsol and LDA kept moments too, so the value without spin needn't be the truer one. In LDA: some or all of the moments that the run started with faded. The largest moment between the leads is 1.7 μB in r²SCAN, 1.2 μB in PBEsol and 0.8 μB in LDA. Other forms, in r²SCAN: 19.5 (0.01 J/m² higher) and 17 (0.07 J/m² higher).", "r²SCAN": 16.4, "PBEsol": 8.54, "LDA": 7.11}, {"member": "about 45 O atoms per nm²", "note": "It has 44.5 per nm². From the bottom up, the repeat's layers of atoms around the O are 8 Mo / 8 Mo / 1 O / 7 Mo / 8 O / 3 Mo / 8 O + 1 Mo / 2 Mo / 8 O / 8 Mo / 8 Mo, with 2.2, 1.4, 0.9, 1.3, 1.3, 1.1, 1.0, 1.5, 1.3 and 2.2 Å between their mean heights. One plane there is crossed by no bond of under 3.14 Å between the leads' atoms. r²SCAN's resistance is with spin, and with moments of up to 1.0 μB at or near the join. Without spin the same structure has 7.77 fΩ m² (37% less). PBEsol and LDA lost those moments, which may be an artefact of r²SCAN, so the value without spin is the one to compare across methods. In PBEsol and LDA: some or all of the moments that the run started with faded. The largest moment between the leads is 1.0 μB in r²SCAN, 0.0 μB in PBEsol and 0.0 μB in LDA. Other forms, in r²SCAN: 8.64 (0.04 J/m² higher) and 15 (0.08 J/m² higher)."}, {"member": "about 55 O atoms per nm²", "note": "It has 55.2 per nm². From the bottom up, the repeat's layers of atoms around the O are 8 Mo / 8 Mo / 8 O / 3 Mo / 7 O / 3 Mo / 8 O + 1 Mo (over 0.8 Å) / 2 Mo / 8 O / 8 Mo / 8 Mo, with 2.2, 1.3, 1.5, 1.0, 1.1, 1.3, 1.0, 1.5, 1.3 and 2.2 Å between their mean heights. One plane there is crossed by no bond of under 3.14 Å between the leads' atoms. r²SCAN's resistance is with spin, and with moments of up to 1.3 μB at or near the join. Without spin the same structure has 9.32 fΩ m² (45% less). PBEsol and LDA kept moments too, so the value without spin needn't be the truer one. The largest moment between the leads is 1.3 μB in r²SCAN, 0.9 μB in PBEsol and 0.7 μB in LDA. Other forms, in r²SCAN: 23.6 (0.24 J/m² higher) and 21.1 (0.27 J/m² higher).", "r²SCAN": 16.9, "PBEsol": 9.7, "LDA": 8.81}]}, {"quantity": "the least work of separation that was found, with the foreign atoms free to take either face, in J/m²", "methods_and_checks": ["Plane-wave DFT, at 0 K, with the other methods as single points. A join with foreign atoms is in the lowest form that was found with the conductors' faces free to rearrange, and not as a process would leave it. Leads of one conductor are aligned or twinned, so their clean join has no ordinary grain boundary and little or no resistance, whereas two conductors' has its own. Its values can differ twofold between nearly tied forms, or between repeats. The work of separation is the least that was found for a cut at the join, with the foreign atoms free to take any place on either face, so a fast crack may need more. The leads' atoms only relax after each such move, though that can rebuild a face. None comes from or goes to the bulk on parting, so the faces keep any vacancies of the join. Works of adhesion missed our lab check, on 12 similar pairs, nearly all with Cu. Clean cells at 0 K differed from the measurements, most of which were made hot, by 99% of their size on average (10 too high)."], "members": [{"member": "about 3 O atoms per nm²", "note": "It has 3.6 per nm². From the bottom up, the repeat's layers of atoms around the O are 8 Mo / 8 Mo / 1 O / 7 Mo / 1 O / 8 Mo / 8 Mo, with 2.2, 1.3, 0.9, 0.9, 1.3 and 2.2 Å between their mean heights. The plane there that the fewest bonds between the leads' atoms cross has 94% as many as in the lower crystal, counting a bond as fading from 2.81 to 3.14 Å.", "r²SCAN": 4.58, "PBEsol": 4.81, "RPBE": 3.79}, {"member": "about 7.5 O atoms per nm²", "note": "It has 7.1 per nm². The given form has 2 fewer of the conductor's atoms than two perfect faces. That takes diffusion, so a real interface needn't reach it. From the bottom up, the repeat's layers of atoms around the O are 8 Mo / 8 Mo / 2 O / 6 Mo / 2 O / 8 Mo / 8 Mo, with 2.2, 1.3, 1.0, 1.0, 1.3 and 2.2 Å between their mean heights. The plane there that the fewest bonds between the leads' atoms cross has 84% as many as in the lower crystal, counting a bond as fading from 2.81 to 3.14 Å.", "r²SCAN": 3.67, "PBEsol": 3.94, "RPBE": 2.79}, {"member": "about 11 O atoms per nm²", "note": "It has 10.7 per nm². From the bottom up, the repeat's layers of atoms around the O are 8 Mo / 8 Mo / 6 O / 8 Mo / 8 Mo, with 2.2, 1.2, 2.0 and 2.2 Å between their mean heights. One plane there is crossed by no bond of under 3.14 Å between the leads' atoms.", "r²SCAN": 1.89, "PBEsol": 1.97, "RPBE": 1.11}, {"member": "about 15 O atoms per nm²", "note": "It has 14.2 per nm². From the bottom up, the repeat's layers of atoms around the O are 8 Mo / 8 Mo / 8 O / 8 Mo, with 2.2, 1.3 and 2.1 Å between their mean heights. One plane there is crossed by no bond of under 3.14 Å between the leads' atoms.", "r²SCAN": 1.75, "PBEsol": 1.75, "RPBE": 0.85}, {"member": "about 21 O atoms per nm²", "note": "It has 21.4 per nm². From the bottom up, the repeat's layers of atoms around the O are 8 Mo / 8 Mo / 5 O / 4 Mo / 7 O / 8 Mo / 8 Mo, with 2.3, 1.3, 1.0, 1.4, 1.3 and 2.2 Å between their mean heights. The plane there that the fewest bonds between the leads' atoms cross has 15% as many as in the lower crystal, counting a bond as fading from 2.81 to 3.14 Å. On parting, 2 Mo of the leads moved by over 1 Å (up to 3.5), and the work includes whatever that rebuilding gains.", "r²SCAN": 1.58, "PBEsol": 1.49, "RPBE": 0.59}, {"member": "about 28 O atoms per nm²", "note": "It has 28.5 per nm². From the bottom up, the repeat's layers of atoms around the O are 8 Mo / 8 Mo / 8 O / 2 Mo / 8 O / 8 Mo / 8 Mo, with 2.2, 1.3, 1.4, 1.4, 1.3 and 2.2 Å between their mean heights. The plane there that the fewest bonds between the leads' atoms cross has 12% as many as in the lower crystal, counting a bond as fading from 2.81 to 3.14 Å. On parting, 2 Mo of the leads moved by over 1 Å (up to 1.8), and the work includes whatever that rebuilding gains.", "r²SCAN": 1.15, "PBEsol": 0.93, "RPBE": 0.32}, {"member": "about 36 O atoms per nm²", "note": "It has 35.6 per nm². From the bottom up, the repeat's layers of atoms around the O are 8 Mo / 8 Mo / 6 O / 3 Mo / 6 O / 2 Mo / 8 O / 8 Mo / 8 Mo, with 2.2, 1.2, 1.2, 1.1, 1.0, 1.6, 1.3 and 2.2 Å between their mean heights. The plane there that the fewest bonds between the leads' atoms cross has 1% as many as in the lower crystal, counting a bond as fading from 2.81 to 3.14 Å. On parting, 1 Mo of the leads moved by over 1 Å (up to 2.7), and the work includes whatever that rebuilding gains.", "r²SCAN": 0.89, "PBEsol": 0.66, "RPBE": 0.17}, {"member": "about 45 O atoms per nm²", "note": "It has 44.5 per nm². From the bottom up, the repeat's layers of atoms around the O are 8 Mo / 8 Mo / 1 O / 7 Mo / 8 O / 3 Mo / 8 O + 1 Mo / 2 Mo / 8 O / 8 Mo / 8 Mo, with 2.2, 1.4, 0.9, 1.3, 1.3, 1.1, 1.0, 1.5, 1.3 and 2.2 Å between their mean heights. One plane there is crossed by no bond of under 3.14 Å between the leads' atoms. On parting, 2 Mo of the leads moved by over 1 Å (up to 2.4), and the work includes whatever that rebuilding gains. A small or negative work, as in RPBE, is unsure, since these methods have no long-range dispersion and only r²SCAN relaxed the gap. A negative one can mean that the rearranged halves lie lower, or that the faces repel at that gap in that method.", "r²SCAN": 0.92, "PBEsol": 0.81, "RPBE": -0.04}, {"member": "about 55 O atoms per nm²", "note": "It has 55.2 per nm². From the bottom up, the repeat's layers of atoms around the O are 8 Mo / 8 Mo / 8 O / 3 Mo / 7 O / 3 Mo / 8 O + 1 Mo (over 0.8 Å) / 2 Mo / 8 O / 8 Mo / 8 Mo, with 2.2, 1.3, 1.5, 1.0, 1.1, 1.3, 1.0, 1.5, 1.3 and 2.2 Å between their mean heights. One plane there is crossed by no bond of under 3.14 Å between the leads' atoms. On parting, 1 Mo of the leads moved by over 1 Å (up to 1.8), and the work includes whatever that rebuilding gains.", "r²SCAN": 1.4, "PBEsol": 1.1, "RPBE": 0.48}], "agreement": {"margin": 0.05, "all methods": {"on_each_member's_sign": {"agree": 8, "disagree": 0, "too_close_to_tell": 1}, "on_each_pair's_order": {"agree": 35, "disagree": 1}}, "PBEsol against r²SCAN": {"on_each_member's_sign": {"agree": 9, "disagree": 0}, "on_each_pair's_order": {"agree": 35, "disagree": 0, "too_close_to_tell": 1}, "mean_difference": -0.0411, "mean_absolute_difference_as_percent_of_the_mean_size": 8.6, "mean_absolute_difference_in_changes_between_members_as_percent_of_their_mean_size": 17.6}, "RPBE against r²SCAN": {"on_each_member's_sign": {"agree": 8, "disagree": 0, "too_close_to_tell": 1}, "on_each_pair's_order": {"agree": 35, "disagree": 0, "too_close_to_tell": 1}, "mean_difference": -0.863, "mean_absolute_difference_as_percent_of_the_mean_size": 43.6, "mean_absolute_difference_in_changes_between_members_as_percent_of_their_mean_size": 7.9}}}]}